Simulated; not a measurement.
{"formula": "VN", "space_group": "Fm-3m", "property": "dilute substitutional solute", "of": {"solute": "Co"}, "method": {"name": "r²SCAN supercell, relaxed in a fixed cell and corrected for its strain", "program": "dft", "known_error": "In pure non-magnetic metals, plain r²SCAN missed 22 measured heats of solution by 0.13 eV on average and up to 0.5, 32 changes of volume by 0.6 Å³ and up to 3.8, with transition metals' the worst, and 18 bindings with a vacancy by 0.07 eV and up to 0.2, and all three heats at saturation were 0.3 to 0.7 eV too high; no compound was checked; no magnet was checked in this functional."}, "notes": ["Those differ slightly, which adds to the error of any difference between the runs, and can by itself fail a check.", "One atom of Co took the place of one of V or N in an antiferromagnetic supercell of 88 atoms that repeats every 9.7 Å, and the atoms were relaxed in the fixed cell. Each of two unlike sites was calculated.", "No site between the atoms was calculated. Each relaxation kept its starting symmetry, so a lower form with less would have been missed. Zero-point motion and the entropy of vibrations are left out.", "The remaining notes are on the crystal's structure and ground state.", "A real form can lie above another if it is made at high pressure or temperature. DFT can also misrank two forms, as r²SCAN puts rutile above anatase, and hcp Co above bcc.", "r²SCAN can give a metal moments that are too large, or that the real one lacks, and can choose the wrong order."], "caution": "The crystal's structure or ground state is in some doubt; see the notes after the results.", "structure": {"cell": {"a": 4.148}, "sites": [["V", "4a", 0, 0, 0], ["N", "4b", 0.5, 0.5, 0.5]], "relaxed_in": "r²SCAN", "starting_structure": "a measured one from the Crystallography Open Database"}, "values": {"replaces": "V", "heat_of_solution_from_its_element_eV": 1.51, "chemical_potential_of_the_replaced_atom_for_that_heat_from_its_element_eV": -1.42, "heat_of_solution_at_saturation_eV": 1.51, "change_of_volume_Å3_per_solute_atom": -1.0, "solute_moment_μB": 2.0}, "ground_state": {"method": "r²SCAN", "program": "dft", "energy_above_hull_meV_per_atom": 132, "magnetic_order": "antiferromagnetic"}, "notes_on_the_results": {"notes": ["Its heat of solution on V is 1.51 eV, counted from ferromagnetic fcc Co (space group Fm-3m, lower in r²SCAN than its usual form). That is for the growth of the host that favours the solute most, with a chemical potential, counted from the element at 0 K, of −1.42 eV for V, in equilibrium with N₂ gas at 1000 K and 1 bar. It would be 3.49 eV on N, in the growth that favours each. None of the compounds of Co that were calculated would form first in that growth, so the heat at saturation is the same. The higher that is, the less dissolves. r²SCAN puts the magnetic metal Co too low in energy beside many of its compounds, so a heat that is counted from it may be some tenths of an eV too high, above all where the solute loses its moment.", "Relaxing moves the nearest atoms: 6 N by 0.03 Å outwards on average. By the cell's stress and the host's bulk modulus, each atom of Co would shrink the crystal by 1.0 Å³, or 11% of a mean atom's volume. The Co has a moment of 2.01 μB. A real solute's may fluctuate or be screened, which this calculation can't show, and its size and heat depend on it.", "The remaining notes are on the crystal's structure and ground state.", "The crystal lies 132 meV per atom above another structure of this formula, one from the Materials Project in space group P-6m2.", "In its magnetic order, a distortion strains the crystal by up to 2.0%, which is averaged out in the structure that is given."]}, "run_times": {"this_property": ["Choice of a supercell: 2 s on 16 vCPUs (AMD EPYC).", "r²SCAN single point, 8 runs (spin-polarised): from 24 s (4 atoms, 4,620 k-points) to 8.6 min (88 atoms, 210 k-points) on 16 vCPUs (AMD EPYC), summing to 22 min.", "r²SCAN relaxation in a fixed cell, 3 runs (88 atoms, 3×3×3 k-mesh, spin-polarised): from 1.9 min (5 steps) to 3.4 min (6 steps) on 16 vCPUs (AMD EPYC), summing to 7.2 min.", "r²SCAN relaxation in a fixed cell (88 atoms, 3×3×3 k-mesh, spin-polarised, 8 steps): 29 min on 16 vCPUs (AMD EPYC).", "r²SCAN single point (88 atoms, 3×3×3 k-mesh, spin-polarised): 5.7 min on 16 vCPUs (AMD EPYC).", "Together these used 17 vCPU-hours.", "Its runs, timed or not, include those on the perfect crystal, but not any shared ones behind its elements' energies and its competing phases."]}}